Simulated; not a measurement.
{"formula": "Cr3Rh13", "space_group": "Amm2", "property": "Bader charges", "method": {"name": "r²SCAN, with Bader's analysis of the density", "program": "our DFT code", "known_error": "In our tests on over 100 crystals, our DFT code's and VASP's mean charges of an element differed by 0.01 e in the median, and by about 0.3 e at most, in perchlorates, where our DFT code's match a calculation with all the electrons."}, "notes": ["Sites are numbered by element in the order of the structure's list, and are given only where an element's atoms differ by 0.05 e or more.", "A Bader charge is not an oxidation state: in a salt it's usually smaller, and in an alloy it also counts how the atoms share the space.", "Our own script averages the atoms' charges, and gives any maximum of the density on a bond between two like atoms of a non-metal or metalloid to those atoms.", "Electrons between the atoms, as in an electride, count as an atom's unless the density has a maximum there.", "The remaining notes are on the crystal's structure and ground state.", "r²SCAN puts the magnetic metals Cr, Fe and Co too low in energy beside many of their compounds, so one that has been made can seem unstable, most of all where that element is among its competing phases.", "r²SCAN can give a metal moments that are too large, or that the real one lacks, and can choose the wrong order."], "values": {"mean_charges_e": {"Cr": 0.95, "Rh": -0.22}, "charges_of_unlike_sites_e": {"Rh1": -0.17, "Rh2": -0.18, "Rh3": -0.17, "Rh4": -0.08, "Rh5": -0.35, "Rh6": -0.19, "Rh7": -0.27}, "mean_basin_volumes_Å3": {"Cr": 9.9, "Rh": 14.5}}, "structure": {"cell": {"a": 7.607, "b": 7.557, "c": 7.586}, "sites": [["Cr", "2a", 0, 0, 0], ["Cr", "4c", 0.2532, 0, 0.2586], ["Rh", "2a", 0, 0, 0.5059], ["Rh", "2b", 0.5, 0, 0.0078], ["Rh", "2b", 0.5, 0, 0.5041], ["Rh", "4c", 0.2482, 0, 0.7569], ["Rh", "4d", 0, 0.2464, 0.2544], ["Rh", "4e", 0.5, 0.2492, 0.2568], ["Rh", "8f", 0.2492, 0.2484, 0.0067]], "relaxed_in": "r²SCAN", "starting_structure": "a calculated one from the Alexandria database"}, "ground_state": {"method": "r²SCAN", "program": "our DFT code", "energy_above_hull_meV_per_atom": 23, "magnetic_order": "antiferromagnetic"}, "run_times": {"this_property": ["Our DFT code, r²SCAN single point with Bader charges (32 atoms, 196 k-points, spin-polarised): 4.5 min on 16 vCPUs (Intel Xeon)."]}}